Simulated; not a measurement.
{"formula": "LaRhAu2", "space_group": "C2/c", "property": "Bader charges", "method": {"name": "r²SCAN, with Bader's analysis of the density", "program": "our DFT code", "known_error": "In our tests on over 100 crystals, our DFT code's and VASP's mean charges of an element differed by 0.01 e in the median, and by about 0.3 e at most, in perchlorates, where our DFT code's match a calculation with all the electrons."}, "notes": ["A Bader charge is not an oxidation state: in a salt it's usually smaller, and in an alloy it also counts how the atoms share the space.", "Our own script averages the atoms' charges, and gives any maximum of the density on a bond between two like atoms of a non-metal or metalloid to those atoms.", "Electrons between the atoms, as in an electride, count as an atom's unless the density has a maximum there.", "The values leave out spin–orbit coupling."], "structure": {"cell": {"a": 5.511, "b": 13.205, "c": 5.236, "beta": 117.39}, "sites": [["La", "4e", 0, 0.1426, 0.25], ["Rh", "4e", 0, 0.7573, 0.25], ["Au", "8f", 0.1588, 0.4171, 0.0823]], "relaxed_in": "r²SCAN", "starting_structure": "a calculated one from the Alexandria database"}, "values": {"mean_charges_e": {"La": 1.61, "Rh": -0.53, "Au": -0.54}, "mean_basin_volumes_Å3": {"La": 20.7, "Rh": 18.6, "Au": 22.6}}, "ground_state": {"method": "r²SCAN", "program": "our DFT code", "energy_above_hull_meV_per_atom": 24, "magnetic_order": "none"}, "run_times": {"this_property": ["Our DFT code, r²SCAN single point with Bader charges (8 atoms, 540 k-points): 16 s on 16 vCPUs (AMD EPYC)."]}}